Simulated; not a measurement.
{"formula": "C6H12N2O7Te", "space_group": "P-1", "property": "orbital make-up of the electronic states", "method": {"name": "r²SCAN+rVV10, with Löwdin's projections of the states", "program": "our DFT code", "known_error": "In our tests on 61 crystals, our DFT code and VASP agreed within 0.05 eV on a centre and 1 point on a share nine times in ten, but another choice of orbitals often changes a share by 10 to 60% of itself, and typically moves a centre by 0.1 eV, or by 0.3 for an early metal's d and 0.7 for a metal's p."}, "notes": ["Our DFT code projects the states on free atoms' orbitals, made orthogonal by Löwdin's method, and our own script averages over energy, so counts and shares are approximate.", "A shell's centre is the mean energy of the middle 80% of its filled states, over all its element's atoms, and its marks are the means around their 10% and 90% points. Its count includes its share of the bonds, so a formally empty shell has one too.", "What a shell has below the lowest energy that is counted, as in the 2s bands of N, O and F, is left out, so its count can be short.", "Energies are from the valence-band top, and states are counted down to −12 eV, or −17 for Te 5s. A shell may have gaps between its marks, so its centre is a mean and needn't be a level. Weight in a distant band can pull a mark far out, and the centre too.", "The shares of the highest filled and the lowest empty state are means over any states that are degenerate with them. Those within 0.3 eV can differ, since a flatter band nearby can outweigh that state.", "The rest of the states lies in shells that aren't named, such as most elements' outer s, or in no orbital, as between the atoms.", "These states are calculated without spin–orbit coupling, which would split Te 5p.", "The remaining notes are on the crystal's structure and ground state.", "In a crystal of molecules, the gap in r²SCAN+rVV10 was typically 35 to 45% narrower than by G₀W₀ in our tests."], "structure": {"cell": {"a": 6.999, "b": 7.384, "c": 10.518, "alpha": 70.26, "beta": 79.05, "gamma": 89.94}, "sites": [["C", "2i", 0.0522, 0.2431, 0.3615], ["C", "2i", 0.0602, 0.2734, 0.4841], ["C", "2i", 0.1089, 0.7694, 0.4139], ["C", "2i", 0.2478, 0.354, 0.4963], ["C", "2i", 0.2758, 0.8482, 0.5679], ["C", "2i", 0.2798, 0.8306, 0.4404], ["H", "2i", 0.0547, 0.4402, 0.8779], ["H", "2i", 0.0966, 0.8554, 0.7993], ["H", "2i", 0.1103, 0.7523, 0.3155], ["H", "2i", 0.1399, 0.0245, 0.0723], ["H", "2i", 0.1823, 0.2657, 0.2816], ["H", "2i", 0.1644, 0.3013, 0.7051], ["H", "2i", 0.3569, 0.4776, 0.9252], ["H", "2i", 0.3942, 0.4206, 0.6238], ["H", "2i", 0.3735, 0.548, 0.2139], ["H", "2i", 0.4054, 0.888, 0.5975], ["H", "2i", 0.4134, 0.8632, 0.3631], ["H", "2i", 0.4379, 0.0719, 0.1138], ["O", "2i", 0.0351, 0.6304, 0.154], ["O", "2i", 0.0747, 0.8832, 0.8915], ["O", "2i", 0.2296, 0.5346, 0.9387], ["O", "2i", 0.2633, 0.9579, 0.0727], ["O", "2i", 0.3772, 0.4266, 0.3905], ["O", "2i", 0.433, 0.6213, 0.1172], ["O", "2i", 0.4722, 0.8537, 0.8571], ["N", "2i", 0.1114, 0.8167, 0.6631], ["N", "2i", 0.2726, 0.3477, 0.62], ["Te", "2i", 0.2512, 0.7485, 0.0029]], "relaxed_in": "r²SCAN+rVV10", "starting_structure": "a measured one from the Crystallography Open Database"}, "values": {"filled_shells": {"C 2p": {"electrons_per_atom": 2.7, "centre_eV": -4.62, "lower_mark_eV": -9.5, "upper_mark_eV": -0.7}, "H 1s": {"electrons_per_atom": 0.5, "centre_eV": -6.0, "lower_mark_eV": -9.6, "upper_mark_eV": -3.0}, "O 2p": {"electrons_per_atom": 5.0, "centre_eV": -2.86, "lower_mark_eV": -6.9, "upper_mark_eV": -0.7}, "N 2p": {"electrons_per_atom": 3.9, "centre_eV": -4.3, "lower_mark_eV": -9.3, "upper_mark_eV": -0.5}, "Te 5s": {"electrons_per_atom": 0.8, "centre_eV": -10.47, "lower_mark_eV": -10.7, "upper_mark_eV": -8.5}, "Te 5p": {"electrons_per_atom": 1.4, "centre_eV": -6.12, "lower_mark_eV": -7.3, "upper_mark_eV": -3.2}}, "shares_within_0.3_eV_of_the_valence_band_top_percent": {"C 2p": 42, "O 2p": 38, "N 2p": 15, "H 1s": 2, "the rest": 4}, "shares_within_0.3_eV_of_the_conduction_band_bottom_percent": {"C 2p": 71, "N 2p": 15, "O 2p": 9, "the rest": 4}, "shares_of_the_highest_filled_state_percent": {"C 2p": 64, "O 2p": 30, "N 2p": 5, "the rest": 1}, "shares_of_the_lowest_empty_state_percent": {"C 2p": 69, "N 2p": 16, "O 2p": 10, "H 1s": 1, "the rest": 4}}, "ground_state": {"method": "r²SCAN+rVV10", "program": "our DFT code", "energy_above_hull_meV_per_atom": 204, "magnetic_order": "none"}, "run_times": {"this_property": ["Our DFT code, r²SCAN+rVV10 single point with density of states (56 atoms, 48 k-points, 384-point k-mesh for the density of states): 1.7 min on 16 vCPUs (AMD EPYC)."]}}